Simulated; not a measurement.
{"formula": "Ca2MgAu4Zn3", "space_group": "P-4m2", "property": "Bader charges", "method": {"name": "r²SCAN, with Bader's analysis of the density", "program": "our DFT code", "known_error": "In our tests on over 100 crystals, our DFT code's and VASP's mean charges of an element differed by 0.01 e in the median, and by about 0.3 e at most, in perchlorates, where our DFT code's match a calculation with all the electrons."}, "notes": ["Sites are numbered by element in the order of the structure's list, and are given only where an element's atoms differ by 0.05 e or more.", "A Bader charge is not an oxidation state: in a salt it's usually smaller, and in an alloy it also counts how the atoms share the space.", "Our own script averages the atoms' charges, and gives any maximum of the density on a bond between two like atoms of a non-metal or metalloid to those atoms.", "Electrons between the atoms, as in an electride, count as an atom's unless the density has a maximum there.", "The values leave out spin–orbit coupling."], "values": {"mean_charges_e": {"Ca": 1.47, "Mg": 1.53, "Au": -1.25, "Zn": 0.18}, "charges_of_unlike_sites_e": {"Au1": -0.8, "Au2": -0.8, "Au3": -1.71, "Zn1": 0.08, "Zn2": 0.23}, "mean_basin_volumes_Å3": {"Ca": 14.7, "Mg": 6.8, "Au": 29.9, "Zn": 16.5}}, "structure": {"cell": {"a": 4.301, "c": 11.1}, "sites": [["Ca", "2g", 0, 0.5, 0.2645], ["Mg", "1a", 0, 0, 0], ["Au", "1c", 0.5, 0.5, 0.5], ["Au", "1d", 0, 0, 0.5], ["Au", "2g", 0, 0.5, 0.8557], ["Zn", "1b", 0.5, 0.5, 0], ["Zn", "2g", 0, 0.5, 0.6295]], "relaxed_in": "r²SCAN", "starting_structure": "a calculated one from the Alexandria database"}, "ground_state": {"method": "r²SCAN", "program": "our DFT code", "energy_above_hull_meV_per_atom": 45, "magnetic_order": "none"}, "run_times": {"this_property": ["Our DFT code, r²SCAN single point with Bader charges (10 atoms, 432 k-points): 43 s on 4 vCPUs (AMD EPYC)."]}}